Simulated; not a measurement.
{"formula": "Co3O4", "space_group": "Fd-3m", "property": "the elastic constants, and the bulk, shear and Young's moduli", "method": {"name": "small strains, starting from the crystal as relaxed in rVV10", "program": "VASP 6.6.1", "run_in": "rVV10", "as_run": ["VASP strained the relaxed crystal, in rVV10."], "in_general": "The cell is strained slightly along each independent direction, its atoms are relaxed, and the elastic constants are read from the stresses, in the ground state's own method and magnetic order. The moduli are Hill's means for a dense polycrystal at 0 K. They say how a perfect crystal gives at first, and nothing of when it yields or breaks. Our DFT code, VASP or ABINIT gives the forces and stresses, and our own scripts fit the constants to them. Outside our DFT code they also relax the atoms, and they correct VASP's stress for its cutoff."}, "notes": ["VASP strained the relaxed crystal, in rVV10."], "structure": {"origin_choice": 2, "cell": {"a": 8.155}, "sites": [["Co", "8a", 0.125, 0.125, 0.125], ["Co", "16d", 0.5, 0.5, 0.5], ["O", "32e", 0.2626, 0.2626, 0.2626]], "relaxed_in": "rVV10", "starting_structure": "a measured one from the Crystallography Open Database"}, "values": {"bulk_modulus_in_GPa": 204, "shear_modulus_in_GPa": 80, "Young's_modulus_in_GPa": 213}, "notes_on_the_results": {"notes": ["Elastic constants in GPa (atoms relaxed under strains of about 1%): C₁₁ = 293, C₁₂ = 160, C₄₄ = 90.7.", "A polycrystal, by Hill's mean: bulk modulus 204 GPa, shear modulus 80.2 GPa, Young's modulus 213 GPa, Poisson's ratio 0.33."]}, "run_times": {"this_calculation": ["The learned potential PET-OMat, finite-difference Hessian to precondition DFT's relaxation, 3 runs (14 atoms): 10 to 11 s each on 4 vCPUs (AMD EPYC), summing to 32 s.", "VASP, rVV10 relaxation in a fixed cell for the elastic constants, 3 runs (14 atoms, 7×7×7 k-mesh, spin-polarised): from 5.2 min (2 steps) to 28 min (5 steps) on 16 vCPUs (AMD EPYC), summing to 60 min.", "Together these used 16 vCPU-hours."]}}